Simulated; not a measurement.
{"formula": "YScCr2Si2C", "space_group": "Cm", "property": "magnetic ground state among collinear orders", "method": {"name": "r²SCAN", "program": "dft", "known_error": "On metals of V to Ni other than oxides and halides in our tests, it told rightly whether a magnet has a net moment or is an antiferromagnet in 82 of 96, made strong magnets' net moments 14% too large on average, and gave moments to 13 of 22 that have no magnetic order. Its competing phases and elements may have used any of our builds. Put on one zero, their energies agreed within 0.13 meV per atom in nine of ten, but about one magnetic run in fifty ended in another state."}, "notes": ["The moments are spins alone, and a site's is that within a sphere whose radius is about 0.4 of its atom's shortest bond.", "A label such as Cr1 counts that element's sites, in the structure's order.", "r²SCAN puts the magnetic metals Cr, Fe and Co too low in energy beside many of their compounds, so one that has been made can seem unstable, most of all where that element is among its competing phases.", "Plain r²SCAN's moments in the antiferromagnetic metals that we tested were about right where the measured ones are large, but 1 to 2 μB too high where those are about 2 μB or less. Plain r²SCAN also gives moments, small or large, to many metals that have no magnetic order."], "caution": "Some of these results are doubtful; see the notes after them.", "structure": {"cell": {"a": 10.531, "b": 3.779, "c": 6.822, "beta": 125.99}, "sites": [["Y", "2a", 0, 0, 0], ["Sc", "2a", 0.1382, 0, 0.5812], ["Cr", "2a", 0.3666, 0, 0.2146], ["Cr", "2a", 0.7769, 0, 0.3767], ["Si", "2a", 0.4322, 0, 0.62], ["Si", "2a", 0.7073, 0, 0.9597], ["C", "2a", 0.5749, 0, 0.308]], "relaxed_in": "r²SCAN", "starting_structure": "a calculated one from the Open Quantum Materials Database"}, "values": {"magnetic_order": "antiferromagnetic", "kind_of_order_is_decided_in_this_method": true, "net_moment_μB_per_formula_unit": 0.0, "site_moments_μB": {"Sc": [0.04, -0.04], "Cr1": [1.75, -1.75], "Cr2": [1.72, -1.72], "C": [0.19, -0.19]}, "list_of_orders": [{"order": "the ground state's order (spins opposed in all of the Cr1–Cr2 pairs at 2.63 Å, none at 3.78 Å and all at 5.43 Å)", "energy_meV_per_magnetic_atom": -184}, {"order": "spins opposed in all of the Cr1–Cr2 pairs at 2.63 Å, none at 3.78 Å and none at 5.43 Å", "energy_meV_per_magnetic_atom": -147}, {"order": "spins opposed in all of the Cr1–Cr2 pairs at 2.63 Å, all at 3.78 Å and all at 5.43 Å", "energy_meV_per_magnetic_atom": -127}, {"order": "spins opposed in half of the Cr1–Cr2 pairs at 2.63 Å, none at 3.78 Å and none at 5.43 Å (1.3 μB on Cr)", "energy_meV_per_magnetic_atom": -41}, {"order": "parallel spins (0.6 μB on Cr)", "energy_meV_per_magnetic_atom": 0}]}, "ground_state": {"method": "r²SCAN", "program": "dft", "energy_above_hull_meV_per_atom": 38}, "notes_on_the_results": {"notes": ["By their coarse meshes of k-points, the list's energies can be several meV off.", "Spins are opposed in all of the Cr1–Cr2 pairs at 2.63 Å and in none at 3.78 Å.", "This is the lowest state found from 26 collinear starts. The list's distances and energies, per Cr, are from rougher runs with fewer k-points, on one structure close to the final one. With the two compared states relaxed and with the full k-points, this state lies 103 meV per Cr below the state without moments. The list leaves out further states, from −0.2 up."]}}